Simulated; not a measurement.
{"formula": "ZnVF6", "space_group": "P-1", "property": "dielectric response", "method": {"name": "r²SCAN+U (U = 1 eV on V) finite displacements for the vibrations and the Born charges, by forces and Berry phases, and HSE06 perturbation theory for the electronic permittivity, at 0 K, in its magnetic order", "program": "dft", "known_error": "In our tests of this method on magnetic insulators in which HSE06 gave a value, most of them with a U, the electronic permittivity was typically 5% from the measured one (12 crystals, whose mean errors reached 10%), and the static one typically 7% (15, many measured at room temperature, whose mean errors reached 21%)."}, "notes": ["Perturbation theory here doesn't take r²SCAN with spin, so the electronic permittivity is HSE06's, on the same structure.", "The indices and the reflectance, at normal incidence, hold well below the gap and above the vibrations, and the polarisability is by Clausius and Mossotti's relation. A single permittivity is a mean over directions, and the single index and the reflectance follow from the mean electronic permittivity. The principal indices are listed lowest first, and the birefringence is their spread.", "Tensors have x along a and y in the plane of a and b, and a Born tensor is that of the atom at its site's listed position, with a row for each direction of the field. An element's sites are numbered in the structure's order.", "The listed frequencies are harmonic, at Γ and transverse, with each degenerate set given once. Stability away from Γ wasn't calculated.", "The remaining notes are on the crystal's structure and ground state.", "In our tests on five chlorides and bromides, the gap in r²SCAN with a U was up to 1.5 eV too narrow. We have tested no fluoride, whose gap may be several eV too narrow.", "r²SCAN+U can choose the wrong magnetic order, or give one to a crystal that really has none.", "A U can give moments to a compound with one d electron that really has none, as it does the metal SrVO₃, and VO₂, whose ions really pair.", "With a U, an order of the d orbitals can distort a crystal far more than it really does."], "caution": "Some of these results are doubtful; see the notes after them.", "values": {"static_permittivity": 8.27, "electronic_permittivity": 2.52, "ionic_permittivity": 5.75, "refractive_index": 1.59, "principal_refractive_indices": [1.575, 1.583, 1.6], "birefringence": 0.025, "reflectance_below_the_gap": 0.051, "electronic_polarisability_Å3_per_formula_unit": 7.89, "static_permittivity_tensor": [[9.1, 0.22, 0.44], [0.22, 7.21, -0.86], [0.44, -0.86, 8.49]], "electronic_permittivity_tensor": [[2.51, 0.01, 0.01], [0.01, 2.49, -0.02], [0.01, -0.02, 2.55]], "born_charges_e": [{"site": "Zn", "mean": 2.68, "tensor": [[2.6, -0.4, 0.01], [0.41, 2.6, -0.01], [0.01, -0.01, 2.84]]}, {"site": "V", "mean": 4.57, "tensor": [[4.64, 0.45, 0.08], [-0.34, 4.46, -0.13], [0.01, -0.17, 4.61]]}, {"site": "F1", "mean": -1.19, "tensor": [[-0.68, 0.23, 0.16], [0.22, -1.62, -0.8], [0.16, -0.78, -1.26]]}, {"site": "F2", "mean": -1.22, "tensor": [[-1.66, 0.31, -0.84], [0.31, -0.76, 0.3], [-0.82, 0.28, -1.25]]}, {"site": "F3", "mean": -1.22, "tensor": [[-1.29, -0.56, 0.64], [-0.57, -1.14, 0.57], [0.64, 0.59, -1.22]]}], "infrared_active_frequencies_cm-1": [143, 154, 165, 201, 207, 245, 333, 350, 373, 547, 550, 573], "permittivity_that_each_adds": [1.46, 0.9, 0.63, 0.45, 0.32, 0.31, 0.06, 0.1, 0.07, 0.48, 0.49, 0.49], "other_optical_frequencies_cm-1": [114, 121, 188, 202, 286, 293, 316, 469, 650], "highest_polar_longitudinal_frequency_cm-1": 737}, "structure": {"cell": {"a": 5.01, "b": 5.016, "c": 5.332, "alpha": 62.79, "beta": 62.13, "gamma": 60.52}, "sites": [["Zn", "1a", 0, 0, 0], ["V", "1h", 0.5, 0.5, 0.5], ["F", "2i", 0.1365, 0.7385, 0.7426], ["F", "2i", 0.268, 0.6219, 0.2577], ["F", "2i", 0.3834, 0.1448, 0.7347]], "relaxed_in": "r²SCAN+U (U = 1 eV on V)", "starting_structure": "a calculated one from the Materials Project"}, "ground_state": {"method": "r²SCAN+U", "program": "dft", "energy_above_hull_meV_per_atom": 0, "magnetic_order": "ferromagnetic", "kind_of_order_is_decided_in_this_method": false}, "notes_on_the_results": {"notes": ["Of the 5.75 that the ions add to the mean permittivity, 1.46 comes from the vibration at 143 cm⁻¹ (kinetic energy 62% F and 36% Zn), 0.90 from that at 154 cm⁻¹ (74% F and 25% Zn) and 0.63 from that at 165 cm⁻¹ (63% F and 36% Zn). The polar vibrations' mean frequency, weighted by what each adds and taken over inverse squares, is 188 cm⁻¹.", "The lowest optical vibration's kinetic energy is 100% F, and the highest one's 100% F.", "Where the gap without exact exchange is narrow or closed, as it is here, HSE06's electronic permittivity can be far off.", "The structure's symmetry forbids piezoelectricity.", "For comparison, the crystal was relaxed again and calculated wholly in PBEsol, with a U of 2.4 eV on V. Its volume there is 4.2% larger. Its gap on the k-mesh is then 1.35 eV. That gives a mean electronic permittivity of 2.83 and a static one of 9.05, with the lowest vibration at 87 cm⁻¹. That relaxation, and any run in PBEsol with phonons or Berry phases, count in this record's times, but not in its values.", "The remaining notes are on the crystal's structure and ground state.", "The crystal's relaxation began in space group R-3 with 8 atoms in the primitive cell, and didn't keep that symmetry.", "The magnetic order is undecided, since the lowest states are too close to rank with confidence.", "The gap depends on the order: in r²SCAN+U and on the same k-points, another state, with opposed spins and no net moment, has a gap that is 0.06 eV wider."]}, "run_times": {"this_property": ["r²SCAN+U finite-difference Γ-point phonons with their ground state (8 atoms, 6×6×6 k-mesh, spin-polarised): 12 min on 16 vCPUs (Intel Xeon).", "r²SCAN+U single point with Berry-phase polarisation, 25 runs (8 atoms, 448 k-points, spin-polarised): 13 to 65 s each on 16 vCPUs, summing to 12 min.", "HSE06 single point (8 atoms, 100 k-points, spin-polarised): 3.7 min on 16 vCPUs (Intel Xeon).", "HSE06 DFPT permittivity and Born charges with their ground state (8 atoms, 100 k-points, further k-points of its own for the field's response, spin-polarised): 4.7 min on 16 vCPUs (Intel Xeon).", "PBEsol+U single point, 4 runs (8 atoms, spin-polarised): from 7 s (48 k-points, light settings) to 15 s (5×5×5 k-mesh) on 4 vCPUs (Intel Xeon), summing to 42 s.", "PBEsol+U search for the lowest filling of the orbitals, 2 runs (8 atoms, 3×3×3 k-mesh, spin-polarised, light settings): 8 to 37 s each on 4 vCPUs (Intel Xeon).", "PBEsol+U relaxation, 2 runs (8 atoms, spin-polarised): 23 s (5×5×5 k-mesh, 16 steps) and 25 s (392 k-points, 2 steps) on 16 vCPUs.", "PBEsol+U single point with band energies, 2 runs (8 atoms, 392 k-points, spin-polarised): 11 s (bands at 37 k-points) and 15 s (bands at 261 k-points) on 16 vCPUs (Intel Xeon).", "PBEsol+U DFPT Γ-point phonons, permittivity and Born charges with their ground state (8 atoms, 6×6×6 k-mesh, 6×6×6 k-mesh for the field's response in a reduced basis, 640-point k-mesh for the sum of the electric susceptibility, spin-polarised): 6.7 min on 16 vCPUs (Intel Xeon).", "Together these used 11 vCPU-hours."]}}